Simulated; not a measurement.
{"formula": "Ti3AlN", "space_group": "Pm-3m", "property": "dilute substitutional solute", "of": {"solute": "O", "on_the_site_of": "N"}, "method": {"name": "r²SCAN supercell, relaxed in a fixed cell and corrected for its strain", "program": "dft", "known_error": "In pure non-magnetic metals, plain r²SCAN missed 22 measured heats of solution by 0.13 eV on average and up to 0.5, 32 changes of volume by 0.6 Å³ and up to 3.8, with transition metals' the worst, and 18 bindings with a vacancy by 0.07 eV and up to 0.2, and all three heats at saturation were 0.3 to 0.7 eV too high; no compound was checked."}, "notes": ["One atom of O took the place of one of N in a supercell of 60 atoms that repeats every 10.1 Å, and the atoms were relaxed in the fixed cell.", "Only the kinds of vacancy beside the solute were calculated, and the host's commonest may be another.", "The remaining notes are on the crystal's structure and ground state.", "A real form can lie above another if it is made at high pressure or temperature. DFT can also misrank two forms, as r²SCAN puts rutile above anatase, and hcp Co above bcc."], "values": {"replaces": "N", "heat_of_solution_from_its_element_eV": -5.43, "chemical_potential_of_the_replaced_atom_for_that_heat_from_its_element_eV": -4.07, "heat_of_solution_at_saturation_eV": 0.4, "change_of_volume_Å3_per_solute_atom": -0.4, "strongest_binding_with_a_neighbouring_vacancy_that_is_not_rare_at_that_chemical_potential_eV": -0.01, "that_vacancy_is_of": "N"}, "structure": {"cell": {"a": 4.111}, "sites": [["Ti", "3c", 0, 0.5, 0.5], ["Al", "1a", 0, 0, 0], ["N", "1b", 0.5, 0.5, 0.5]], "relaxed_in": "r²SCAN", "starting_structure": "a calculated one from the Materials Project"}, "ground_state": {"method": "r²SCAN", "program": "dft", "energy_above_hull_meV_per_atom": 54, "magnetic_order": "none"}, "notes_on_the_results": {"notes": ["Its heat of solution on N is −5.43 eV, counted from O₂ molecules, so dissolving it gives off heat. By these energies the host lies above a mixture of other phases, and so can't grow in equilibrium. The conditions that those would set stand in for its growth, with a chemical potential, counted from the element at 0 K, of −4.07 eV for N. At saturation the heat on N is 0.40 eV, with chemical potentials, counted from the elements at 0 K, of −5.83 eV for O and −4.07 eV for N, in equilibrium with solid Ti₆Al₂N (structure by analogy) and solid Ti₆Al₂O (structure by analogy). That heat depends on how stable solid Ti₆Al₂N and solid Ti₆Al₂O really are, for which only a predicted structure was used. The higher the heat at saturation, the less dissolves there. The other elements' sites weren't calculated, and may be cheaper. The host lies 28 meV per atom above its competing phases of other formulas, and is taken as level with them for the chemical potentials, which is a convention: setting them by the host and some of those phases could move a heat by many times that much.", "Relaxing moves the nearest atoms: 6 Ti by 0.01 Å outwards on average. The O stays on the site, and as nearest neighbours has 6 Ti at 2.05 to 2.09 Å. By the cell's stress and the host's bulk modulus, each atom of O would shrink the crystal by 0.4 Å³, or 3% of a mean atom's volume. The solute is set against the supercell relaxed without it, which lies 0.04 eV under the undistorted crystal. This state has no moments, and no run started with one on the solute.", "Its binding energy with a vacancy of N at 4.11 Å is −0.01 eV, which is too little to tell from none. There the O, which is on N, moves 0.02 Å towards the empty site. With other neighbours it is 0.54 eV for Ti at 2.06 Å. Each is counted from the solute and the vacancy in cells of their own, with every cell corrected for its strain. A lone vacancy takes −0.40 eV on N and 1.45 eV on Ti, in the growth for which the heat of solution is given. A kind that takes over 0.3 eV more than the cheapest is rare, and its binding doesn't count. Each cell is also set against the host as that relaxes once the cell's defects are undone. Against the undistorted host, the binding of −0.01 eV would be −0.05 eV.", "No site between the atoms was calculated. Each cell was relaxed again after the O, or a lone vacancy's neighbour, had been pushed 0.3 Å off its place, so that no symmetry could hold it. That lowered the cell's energy by 0.07 eV for the lone O on N, and the results above are for that form. A lower form may still have been missed. Zero-point motion and the entropy of vibrations are left out.", "The remaining notes are on the crystal's structure and ground state.", "The crystal lies 54 meV per atom above another structure of this formula, one built by analogy with a form of Hf₃AlN, in space group Cmcm."]}, "run_times": {"this_property": ["Choice of a supercell: 2 s on 16 vCPUs (Intel Xeon).", "r²SCAN single point (5 atoms, 2,304 k-points): 21 s on 4 vCPUs (Intel Xeon 6975P-C).", "r²SCAN single point, 2 runs (5 atoms, 2,304 k-points): 23 to 24 s each on 4 vCPUs (AMD EPYC).", "r²SCAN single point, 15 runs: from 60 s (59 atoms, 3×3×3 k-mesh, spin-polarised) to 4.0 min (60 atoms, 192 k-points) on 16 vCPUs (AMD EPYC), summing to 38 min.", "r²SCAN relaxation in a fixed cell, 16 runs (3×3×3 k-mesh): from 27 s (60 atoms, 4 steps) to 2.8 min (60 atoms, 10 steps) on 16 vCPUs (AMD EPYC), summing to 18 min.", "Together these used 15 vCPU-hours.", "Its runs, timed or not, include those on the perfect crystal, but not any shared ones behind its elements' energies and its competing phases."]}}